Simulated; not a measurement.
{"step": "Hf(N(CH3)2)(NH2)* + H* → Hf(NH2)* + HN(CH3)2*", "face": "HfN(100)", "about": "Part of a network of reactions for the thermal atomic layer deposition of HfN on itself. The slab was cut from the crystal at rev-vdW-DF2's lattice (a = 4.529 Å), and is 6.9 Å thick, with its lowest 50% of atoms held and Hf and N outermost. In rev-vdW-DF2 it had the lowest surface energy of 6 endings with the film's own formula, of 6 low-index faces that aren't polar, each in its smallest cell. In rev-vdW-DF2's tests of this slab with Cl, CO and an adatom, a finer k-mesh than the energies' moved an energy of adsorption by up to 0.02 eV (1.1%), a wider cell (where the site was the same) by 0.01 eV (0.6%), and more held layers by 0.07 eV (3.0%), where the percentages are of those energies' mean size. Its low work function can bring the program's warning of density in the vacuum, but 7.5 Å more vacuum moved the energies of NH₃, NH₂ and Br by at most 0.001 eV (0.1% of their binding). Vibrations are taken on a rigid slab, so by the reduced mass the stretch of a bond to one of its N, other than H's, can be a quarter or more too low.", "method": "Plane-wave PAW DFT in our DFT code. rev-vdW-DF2 made the structures and vibrations, from starts that learned potentials proposed, and r²SCAN+rVV10, optB88-vdW and RPBE are single points on those structures. optB88-vdW is close kin to rev-vdW-DF2, so their agreement shows little, and RPBE has no dispersion, so it binds large fragments too weakly. A star marks what is adsorbed. Each fragment is alone in its cell on a clean face, where a film that grows is crowded and rough. Energies are electronic, with no zero-point energy unless they say so. The slab is Hf40N40, with its lowest 40 atoms held, in a cell of 1.03 nm² by 25 Å, with a dipole correction. Its k-mesh is 2×2 shifted for structures and 3×3 for energies, which are extrapolated from a Gaussian smearing of 0.2 eV. Each energy had a search for lower electronic states. rev-vdW-DF2's also tested for a magnet, and the other methods have spin only where it found one. Wavenumbers are with the slab held still, so by the reduced mass the stretch of a bond to one of its atoms is too low, by up to about half where that atom is much the lighter. Reactants and products are each at their lowest found, and apart, from runs that aren't among those timed here. Atoms count as bonded within 1.22 times the sum of their covalent radii plus 0.1 Å, and hollows of different stacking aren't told apart.", "search": "The learned potential PET-MAD began 18 scans and 40 guesses with the bonds half made, and refined the lowest. Another learned potential climbed from 32 copies of the lowest tops. DFT tried 2 of the lowest paths, and a lower one may exist. Moves between sites and conformers are taken to be faster than the step. One calculator jumped between all these structures, which is the likely cause of any warning on its trajectory's energy.", "known_errors": ["Against 15 barriers of small molecules on Ru, Rh, Ir and NiAl, derived from measurements (three are those of functionals that match molecular beams, one of them RPBE), the mean absolute error was 0.41 eV (46% of the mean size) in rev-vdW-DF2, 0.50 (55%) in r²SCAN+rVV10, 0.35 (39%) in optB88-vdW and 0.16 (18%) in RPBE. On average rev-vdW-DF2 put the 7 from the gas 0.56 eV (77%) too low, the 5 splittings on the surface 0.29 eV (31%) too low and the 3 recombinations 0.28 eV (22%) too high. In rev-vdW-DF2, 29 differences between them of over 0.2 eV (0.87 on average) were 58% off, and 86% had the right sign. So rev-vdW-DF2 missed our pass mark (0.2 eV and 25%, with differences under 50% off and 85% right in sign). RPBE met it. Trends between faces are barely tested. No measured case had a halogen, a precursor or a large ligand, or was on Mo or a silicide.", "In all 26 whole reactions that were checked against tabulated enthalpies (of metal halides, carbonyls and RuO₄), all four methods put the way from the gaseous precursor to the film too far uphill, by a mean 1.6 to 1.9 eV a molecule (47% to 57% of the mean size). Their spread doesn't show this error, and how it's shared among the steps is unknown.", "A random 162 steps were searched again on PET-MAD alone, about three times as hard and from another seed. In rev-vdW-DF2 its top was over 0.1 eV lower (about 14% of a typical barrier) in 24, and that much higher in 11. Only 10 of the lower ones were converged saddles that lead to the products, and those were at most 0.5 eV lower.", "As a test of the program alone, VASP made r²SCAN+rVV10 single points on the same structures for 1099 steps of smaller fragments without spin. Its barriers differed from our DFT code's by a mean 0.004 eV (0.6% of their mean size), and by at most 0.03."], "outcome": "The top is a saddle that was converged on DFT's forces, with a negative curvature along its mode. DFT relaxations from its two sides gave the structures before and after it. Those could stop at 0.05 eV/Å, so either may be a shelf and no true minimum. It's the highest point of a path of several stages, not all of which DFT followed.", "top_above_the_reactants_eV": {"rev-vdW-DF2": 2.58, "r²SCAN+rVV10": 2.91, "optB88-vdW": 2.72, "RPBE": 2.43, "range": "0.48 eV, 18% of their mean size (0.33 eV without RPBE)"}, "reaction_energy_eV": {"rev-vdW-DF2": 1.75, "r²SCAN+rVV10": 1.96, "optB88-vdW": 1.86, "RPBE": 1.68, "range": "0.28 eV, 15% of their mean size (0.21 eV without RPBE)", "signs": "agree"}, "rates": {"about": "By transition-state theory, at kT/h over the highest in free energy of the top and the two sides, with no tunnelling, diffusion or count of equivalent paths. Where two fragments meet, a constant is per site, and is to be multiplied by both coverages. The adsorbate's atoms vibrate harmonically on a rigid slab, with imaginary modes and those under 50 cm⁻¹ raised to that, which understates the entropy of what is loosely bound.", "°C": [200, 300, 400], "forward": {"rev-vdW-DF2_zero_point_change_to_the_top_eV": 0.14, "rev-vdW-DF2_prefactor_over_the_top_at_300_°C_per_s": "2.5e+13", "log10_rate_constant_per_s": {"rev-vdW-DF2": [-15.6, -10.5, -7.0], "r²SCAN+rVV10": [-19.0, -13.4, -9.4], "optB88-vdW": [-17.1, -11.8, -8.1], "RPBE": [-14.0, -9.2, -5.9], "range": [5.0, 4.2, 3.5], "range_without_RPBE": [3.4, 2.9, 2.4]}}, "backward": {"rev-vdW-DF2_zero_point_change_to_the_top_eV": -0.07, "rev-vdW-DF2_prefactor_over_the_top_at_300_°C_per_s": "5.2e+12", "log10_rate_constant_per_s": {"rev-vdW-DF2": [4.5, 5.9, 7.0], "r²SCAN+rVV10": [3.3, 4.9, 6.1], "optB88-vdW": [4.2, 5.7, 6.8], "RPBE": [5.4, 6.7, 7.6], "range": [2.1, 1.8, 1.5], "range_without_RPBE": [1.2, 1.0, 0.9]}}}, "in_rev-vdW-DF2": {"apart": {"Hf(N(CH3)2)(NH2)*": "Hf to 4 Hf and 1 N; N to 1 Hf (×2)", "H*": "H to 1 Hf", "Hf(NH2)*": "Hf to 4 Hf and 1 N; N to 1 Hf", "HN(CH3)2*": "N to 1 Hf"}, "along_the_path": {"before": {"eV_against_the_top_on_the_structures_mesh": -0.94, "parting_Hf1–N6_Å": 2.34, "forming_N6–H14_Å": 1.04, "bonded": "Hf to 4 Hf and 1 N; N to 1 Hf"}, "top": {"eV_against_the_top_on_the_structures_mesh": 0.0, "parting_Hf1–N6_Å": 3.78, "forming_N6–H14_Å": 1.03, "bonded": "Hf to 4 Hf and 1 N; N to 1 Hf"}, "after": {"eV_against_the_top_on_the_structures_mesh": -0.94, "parting_Hf1–N6_Å": 5.27, "forming_N6–H14_Å": 1.03, "bonded": "Hf to 4 Hf and 1 N; N to 1 Hf (×2)"}}, "at_the_top": {"bonds_to_the_slab_Å": {"Hf1–N(s)": [2.1], "Hf1–Hf(s)": [3.06, 3.09, 3.13, 3.17], "N11–Hf(s)": [2.29]}, "own_bonds_Å": {"Hf1–C2": 2.8, "Hf1–H3": 2.33, "C2–N6": 1.46, "N6–C7": 1.46, "Hf1–N11": 2.13}, "bader_charge_e": -0.06, "bader_charges_e": {"Hf1": 0.82, "C2": 0.25, "N6": -0.98, "C7": 0.33, "N11": -1.35}, "work_function_eV": {"clean": 2.87, "with_it": 2.36}, "d_band_centre_of_the_bonded_atoms_when_clean_eV": 1.44, "largest_move_of_a_slab_atom_Å": 0.14, "wavenumbers_cm-1": "77i 63 64 80 85 89 123 129 146 152 248 330 362 442 474 480 564 578 768 924 1030 1038 1119 1126 1232 1329 1388 1399 1419 1424 1440 1449 1491 2649 2715 2856 2868 2942 2982 3281 3322 3363", "structure_Å": "Hf1 0.00 0.00 2.06; C2 -1.78 1.61 3.50; H3 -0.75 1.90 3.17; H4 -1.80 1.65 4.61; H5 -2.01 0.55 3.21; N6 -2.73 2.49 2.85; C7 -4.09 2.32 3.36; H8 -4.16 2.39 4.46; H9 -4.46 1.33 3.05; H10 -4.75 3.08 2.91; N11 1.85 -1.02 2.25; H12 1.83 -1.96 2.67; H13 2.62 -0.48 2.69; H14 -2.43 3.46 2.99; Hf(s) -2.12 1.02 -0.07; Hf(s) 0.96 2.03 -0.02; Hf(s) 2.00 -1.08 -0.03; Hf(s) -1.12 -2.07 -0.01; N(s) -0.06 -0.03 -0.04"}}, "run_times": ["a search for a fragment's poses with the learned potential PET-MAD (93 atoms): 1,129 s on 16 vCPUs (Intel Xeon).", "a search for a step's saddles with the learned potential PET-MAD (94 atoms): 1,953 s on 16 vCPUs (Intel Xeon).", "rev-vdW-DF2 search for a saddle and its ends in our DFT code, with the learned potential PET-MAD choosing the steps (94 atoms): 4,111 s on 16 vCPUs (Intel Xeon).", "rev-vdW-DF2 relaxation of a slab in our DFT code (80 atoms): 41 s on 16 vCPUs (AMD EPYC).", "rev-vdW-DF2 single point on a slab in our DFT code, with a search for lower electronic states, 3 runs (80 to 94 atoms): 50 to 641 s each on 16 vCPUs (AMD EPYC, Intel Xeon).", "r²SCAN+rVV10 single point on a slab in our DFT code, with a search for lower electronic states, 2 runs (80 to 94 atoms): 185 to 433 s each on 16 vCPUs (AMD EPYC, Intel Xeon).", "optB88-vdW single point on a slab in our DFT code, with a search for lower electronic states, 2 runs (80 to 94 atoms): 68 to 120 s each on 16 vCPUs (AMD EPYC).", "RPBE single point on a slab in our DFT code, with a search for lower electronic states, 2 runs (80 to 94 atoms): 60 to 100 s each on 16 vCPUs (AMD EPYC).", "searches for saddles and their ends with a learned potential, and not DFT (94 atoms): 25 s on one shared H100.", "rev-vdW-DF2 force constants of an adsorbate by finite differences in our DFT code, 3 runs (94 atoms): 570 to 1,177 s each on 16 vCPUs (AMD EPYC, Intel Xeon)."]}